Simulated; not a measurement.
{"step": "CH3CH2CH2CH* → CH3CH2CH2C* + H*", "face": "RuAl(100)", "about": "Part of a network of reactions for the thermal atomic layer deposition of RuAl on itself. The slab was cut from the crystal at rev-vdW-DF2's lattice (a = 2.993 Å), and is 8.8 Å thick, with its lowest 57% of atoms held and Al outermost. In rev-vdW-DF2 it had the lowest surface energy of 8 endings of 5 low-index faces that aren't polar, each in its smallest cell, at chemical potentials midway between those of the film's equilibria with its two neighbouring solids. In rev-vdW-DF2's tests of this slab with Cl, CO and an adatom, a finer k-mesh than the energies' moved an energy of adsorption by up to 0.02 eV (0.9%), a wider cell (where the site was the same) by 0.02 eV (0.9%), and more held layers by 0.02 eV (1.2%), where the percentages are of those energies' mean size.", "method": "Plane-wave PAW DFT in our DFT code. rev-vdW-DF2 made the structures and vibrations, from starts that learned potentials proposed, and r²SCAN+rVV10, optB88-vdW and RPBE are single points on those structures. optB88-vdW is close kin to rev-vdW-DF2, so their agreement shows little, and RPBE has no dispersion, so it binds large fragments too weakly. A star marks what is adsorbed. Each fragment is alone in its cell on a clean face, where a film that grows is crowded and rough. Energies are electronic, with no zero-point energy unless they say so. The slab is Al48Ru36, with its lowest 48 atoms held, in a cell of 1.07 nm² by 27.5 Å, with a dipole correction. Its k-mesh is 2×2 shifted for structures and 3×3 for energies, which are extrapolated from a Gaussian smearing of 0.2 eV. Each energy had a search for lower electronic states. rev-vdW-DF2's also tested for a magnet, and the other methods have spin only where it found one. Wavenumbers are with the slab held still, so by the reduced mass the stretch of a bond to one of its atoms is too low, by up to about half where that atom is much the lighter. Reactants and products are each at their lowest found, and apart, from runs that aren't among those timed here. Atoms count as bonded within 1.22 times the sum of their covalent radii plus 0.1 Å, and hollows of different stacking aren't told apart.", "search": "The learned potential PET-MAD began 18 scans and 40 guesses with the bonds half made, and refined the lowest, which it also tried at 24 other places. Another learned potential climbed from 32 copies of the lowest tops. DFT tried 4 of the lowest paths, and a lower one may exist. Moves between sites and conformers are taken to be faster than the step. One calculator jumped between all these structures, which is the likely cause of any warning on its trajectory's energy.", "known_errors": ["Against 15 barriers of small molecules on Ru, Rh, Ir and NiAl, derived from measurements (three are those of functionals that match molecular beams, one of them RPBE), the mean absolute error was 0.41 eV (46% of the mean size) in rev-vdW-DF2, 0.50 (55%) in r²SCAN+rVV10, 0.35 (39%) in optB88-vdW and 0.16 (18%) in RPBE. On average rev-vdW-DF2 put the 7 from the gas 0.56 eV (77%) too low, the 5 splittings on the surface 0.29 eV (31%) too low and the 3 recombinations 0.28 eV (22%) too high. In rev-vdW-DF2, 29 differences between them of over 0.2 eV (0.87 on average) were 58% off, and 86% had the right sign. So rev-vdW-DF2 missed our pass mark (0.2 eV and 25%, with differences under 50% off and 85% right in sign). RPBE met it. Trends between faces are barely tested. No measured case had a halogen, a precursor or a large ligand, or was on Mo or a silicide.", "A random 162 steps were searched again on PET-MAD alone, about three times as hard and from another seed. In rev-vdW-DF2 its top was over 0.1 eV lower (about 14% of a typical barrier) in 24, and that much higher in 11. Only 10 of the lower ones were converged saddles that lead to the products, and those were at most 0.5 eV lower.", "As a test of the program alone, VASP made r²SCAN+rVV10 single points on the same structures for 1099 steps of smaller fragments without spin. Its barriers differed from our DFT code's by a mean 0.004 eV (0.6% of their mean size), and by at most 0.03."], "outcome": "The top is a saddle that was converged on DFT's forces, with a negative curvature along its mode. DFT relaxations from its two sides gave the structures before and after it. Those could stop at 0.05 eV/Å, so either may be a shelf and no true minimum.", "top_above_the_reactants_eV": {"rev-vdW-DF2": 1.43, "r²SCAN+rVV10": 1.38, "optB88-vdW": 1.51, "RPBE": 1.72, "range": "0.34 eV, 23% of their mean size (0.13 eV without RPBE)"}, "reaction_energy_eV": {"rev-vdW-DF2": 0.73, "r²SCAN+rVV10": 0.81, "optB88-vdW": 0.74, "RPBE": 0.88, "range": "0.15 eV, 19% of their mean size (0.08 eV without RPBE)", "signs": "agree"}, "rates": {"about": "By transition-state theory, at kT/h over the highest in free energy of the top and the two sides, with no tunnelling, diffusion or count of equivalent paths. Where two fragments meet, a constant is per site, and is to be multiplied by both coverages. The adsorbate's atoms vibrate harmonically on a rigid slab, with imaginary modes and those under 50 cm⁻¹ raised to that, which understates the entropy of what is loosely bound.", "°C": [200, 300, 400], "forward": {"rev-vdW-DF2_zero_point_change_to_the_top_eV": -0.15, "rev-vdW-DF2_prefactor_over_the_top_at_300_°C_per_s": "5.0e+12", "log10_rate_constant_per_s": {"rev-vdW-DF2": [-1.0, 1.4, 3.2], "r²SCAN+rVV10": [-0.5, 1.9, 3.5], "optB88-vdW": [-1.9, 0.7, 2.5], "RPBE": [-4.1, -1.1, 1.0], "range": [3.6, 3.0, 2.5], "range_without_RPBE": [1.4, 1.2, 1.0]}}, "backward": {"rev-vdW-DF2_zero_point_change_to_the_top_eV": -0.01, "rev-vdW-DF2_prefactor_over_the_top_at_300_°C_per_s": "5.3e+12", "log10_rate_constant_per_s": {"rev-vdW-DF2": [5.4, 6.7, 7.6], "r²SCAN+rVV10": [6.8, 7.8, 8.6], "optB88-vdW": [4.5, 6.0, 7.0], "RPBE": [3.9, 5.4, 6.5], "range": [2.9, 2.4, 2.1], "range_without_RPBE": [2.3, 1.8, 1.6]}}}, "in_rev-vdW-DF2": {"apart": {"CH3CH2CH2CH*": "C to 2 Al", "CH3CH2CH2C*": "C to 2 Al and 1 Ru", "H*": "H to 1 Al"}, "along_the_path": {"before": {"eV_against_the_top_on_the_structures_mesh": -1.11, "parting_C1–H2_Å": 1.12, "bonded": "C to 2 Al"}, "top": {"eV_against_the_top_on_the_structures_mesh": 0.0, "parting_C1–H2_Å": 1.95, "bonded": "C to 3 Al and 1 Ru; H to 1 Al"}, "after": {"eV_against_the_top_on_the_structures_mesh": -0.51, "parting_C1–H2_Å": 3.39, "bonded": "C to 2 Al and 2 Ru; H to 1 Al"}}, "at_the_top": {"bonds_to_the_slab_Å": {"C1–Al(s)": [1.95, 2.31, 2.55], "C1–Ru(s)": [2.12], "H2–Al(s)": [1.65]}, "own_bonds_Å": {"C1–C3": 1.51, "C3–C6": 1.54, "C6–C9": 1.53}, "bader_charge_e": -1.77, "bader_charges_e": {"C1": -1.1, "C3": 0.03, "C6": 0.06, "C9": 0.03}, "work_function_eV": {"clean": 3.36, "with_it": 3.42}, "d_band_centre_of_the_bonded_atoms_when_clean_eV": -1.24, "largest_move_of_a_slab_atom_Å": 0.23, "wavenumbers_cm-1": "579i 39 67 101 146 194 257 317 381 437 544 600 752 813 859 984 1030 1054 1085 1212 1243 1270 1317 1338 1356 1425 1439 1444 1671 2668 2708 2926 2929 2962 2987 3005", "structure_Å": "C1 0.00 0.00 1.01; H2 0.04 -1.77 1.81; C3 -0.78 0.41 2.24; H4 -1.76 -0.12 2.30; H5 -1.09 1.49 2.15; C6 -0.05 0.29 3.59; H7 0.31 -0.74 3.69; H8 -0.79 0.46 4.39; C9 1.10 1.28 3.75; H10 0.75 2.32 3.66; H11 1.58 1.17 4.73; H12 1.88 1.12 2.98; Ru(s) -0.49 -0.05 -1.06; Al(s) 1.71 0.37 0.16; Al(s) -0.03 -2.17 0.21; Al(s) -0.92 2.14 -0.02"}}, "run_times": ["a search for a fragment's poses with the learned potential PET-MAD (96 atoms): 582 s on 16 vCPUs (AMD EPYC).", "a search for a step's saddles with the learned potential PET-MAD (96 atoms): 1,025 s on 16 vCPUs (AMD EPYC).", "rev-vdW-DF2 search for a saddle and its ends in our DFT code, with the learned potential PET-MAD choosing the steps, 2 runs (96 atoms): 477 to 1,124 s each on 16 vCPUs (AMD EPYC).", "rev-vdW-DF2 relaxation of a slab in our DFT code (84 atoms): 28 s on 16 vCPUs (AMD EPYC).", "rev-vdW-DF2 single point on a slab in our DFT code, with a search for lower electronic states, 3 runs (84 to 96 atoms): 16 to 320 s each on 16 vCPUs (AMD EPYC).", "r²SCAN+rVV10 single point on a slab in our DFT code, with a search for lower electronic states, 2 runs (84 to 96 atoms): 105 to 190 s each on 16 vCPUs (AMD EPYC).", "optB88-vdW single point on a slab in our DFT code, with a search for lower electronic states, 2 runs (84 to 96 atoms): 30 to 69 s each on 16 vCPUs (AMD EPYC).", "RPBE single point on a slab in our DFT code, with a search for lower electronic states, 2 runs (84 to 96 atoms): 25 to 44 s each on 16 vCPUs (AMD EPYC).", "searches for saddles and their ends with a learned potential, and not DFT (96 atoms): 16 s on one shared H100.", "rev-vdW-DF2 force constants of an adsorbate by finite differences in our DFT code, 2 runs (96 atoms): 591 to 685 s each on 16 vCPUs (AMD EPYC)."]}